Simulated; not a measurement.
{"formula": "Hf4FeRh3", "space_group": "P4/mmm", "property": "Bader charges", "method": {"name": "r²SCAN, with Bader's analysis of the density", "program": "our DFT code", "known_error": "In our tests on over 100 crystals, our DFT code's and VASP's mean charges of an element differed by 0.01 e in the median, and by about 0.3 e at most, in perchlorates, where our DFT code's match a calculation with all the electrons."}, "notes": ["Sites are numbered by element in the order of the structure's list, and are given only where an element's atoms differ by 0.05 e or more.", "A Bader charge is not an oxidation state: in a salt it's usually smaller, and in an alloy it also counts how the atoms share the space.", "Our own script averages the atoms' charges, and gives any maximum of the density on a bond between two like atoms of a non-metal or metalloid to those atoms.", "Electrons between the atoms, as in an electride, count as an atom's unless the density has a maximum there.", "The values leave out spin–orbit coupling.", "The remaining notes are on the crystal's structure and ground state.", "r²SCAN puts the magnetic metals Cr, Fe and Co too low in energy beside many of their compounds, so one that has been made can seem unstable, most of all where that element is among its competing phases.", "r²SCAN can give a metal moments that are too large, or that the real one lacks, and can choose the wrong order."], "values": {"mean_charges_e": {"Hf": 1.51, "Fe": -1.22, "Rh": -1.61}, "charges_of_unlike_sites_e": {"Hf1": 1.39, "Hf2": 1.63}, "mean_basin_volumes_Å3": {"Hf": 13.6, "Fe": 17.5, "Rh": 21.1}}, "structure": {"cell": {"a": 3.231, "c": 12.964}, "sites": [["Hf", "2g", 0, 0, 0.1187], ["Hf", "2g", 0, 0, 0.3733], ["Fe", "1c", 0.5, 0.5, 0], ["Rh", "1d", 0.5, 0.5, 0.5], ["Rh", "2h", 0.5, 0.5, 0.2522]], "relaxed_in": "r²SCAN", "starting_structure": "a calculated one from the Alexandria database"}, "ground_state": {"method": "r²SCAN", "program": "our DFT code", "energy_above_hull_meV_per_atom": 43, "magnetic_order": "antiferromagnetic"}, "run_times": {"this_property": ["Our DFT code, r²SCAN single point with Bader charges (16 atoms, 338 k-points, spin-polarised): 64 s on 16 vCPUs (AMD EPYC)."]}}